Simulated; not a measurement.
{"formula": "K2SnS2", "space_group": "P2_1/c", "property": "relaxed structure and formation energy", "method": {"name": "r²SCAN+rVV10", "program": "dft"}, "notes": ["A learned potential took the relaxation's first steps, and DFT finished it. No distortion of lower symmetry was looked for, except any that an order of spins or orbitals brings, so the crystal may be unstable against one.", "The values with spin–orbit coupling rest on a further run, with no atom moved. All the others leave it out.", "The hull is built from a list of measured and predicted phases of these elements, in the same method. Most of those were relaxed by a learned potential and then loosely by DFT, which in a few left the potential's cell as it was.", "A label such as K1 counts that element's sites, in the structure's order.", "The formation energy is relative to bcc K, grey Sn and orthorhombic S₈.", "Our list of phases has no other structure of this formula, so none was compared.", "The gap in r²SCAN+rVV10 is typically 20 to 30% too narrow, by our tests."], "structure": {"cell": {"a": 10.209, "b": 7.988, "c": 7.825, "beta": 106.45}, "sites": [["K", "4e", 0.0395, 0.2364, 0.0223], ["K", "4e", 0.3174, 0.636, -0.0046], ["Sn", "4e", 0.3501, 0.14, 0.934], ["S", "4e", 0.147, 0.5452, 0.282], ["S", "4e", 0.4625, 0.5455, 0.7008]], "relaxed_in": "r²SCAN+rVV10", "before_relaxation": {"source": "a calculated one from the Alexandria database", "space_group": "P2_1/c", "cell": {"a": 10.423, "b": 8.214, "c": 7.91, "beta": 105.73}, "sites": [["K", "4e", 0.0363, 0.2404, 0.0188], ["K", "4e", 0.3227, 0.6403, 0.0026], ["Sn", "4e", 0.3503, 0.1347, 0.9382], ["S", "4e", 0.1478, 0.5433, 0.2851], ["S", "4e", 0.4638, 0.5474, 0.7023]]}}, "values": {"formation_energy_eV_per_atom": -1.077, "energy_above_hull_meV_per_atom": 60, "cohesive_energy_eV_per_atom": 3.37, "band_gap_eV": 1.52, "gap_is_direct": true, "least_direct_gap_eV": 1.52, "density_g_per_cm3": 2.83, "volume_Å3_per_atom": 30.6, "magnetic_order": "none", "formation_energy_with_spin_orbit_eV_per_atom": -1.074, "band_gap_with_spin_orbit_eV": 1.52, "least_direct_gap_with_spin_orbit_eV": 1.52, "dimensions_of_bonding": 3, "is_polar": false, "nearest_neighbours_Å": {"Sn–S": 2.55, "K–S": 3.13}, "neighbours": {"K1": "4 S at 3.13 to 3.31 Å [KS₄, with angles of 95 to 141°]", "K2": "5 S at 3.13 to 3.29 Å", "Sn": "3 S at 2.55 Å [SnS₃ trigonal pyramid]", "S1": "1 Sn at 2.55 Å and 6 K at 3.13 to 3.31 Å", "S2": "2 Sn at 2.55 Å (93° apart) and 3 K (1 at 3.13, 1 at 3.15 and 1 at 3.16 Å)"}, "shortest_distances_of_other_pairs_Å": {"K–Sn": 3.52, "Sn–Sn": 3.69, "K–K": 3.75}, "lowest_mixture_of_other_formulas": [{"formula": "K3SnS3", "space_group": "P2_1/c", "share_of_atoms": 0.933, "formation_energy_eV_per_atom": -1.217, "structure_is_by_analogy": true}, {"formula": "Sn", "share_of_atoms": 0.067}], "energy_above_that_mixture_meV_per_atom": 60}, "notes_on_the_results": {"notes": ["Through its 3 S, Sn shares an edge with 1 Sn. That count leaves out K.", "The relaxed crystal is itself among the listed phases, one from Alexandria.", "No moments survive from a start with parallel spins.", "The band gap is direct, at Γ."], "on_the_method": {"known_error": "On compounds with a large volume per atom in our tests, it missed measured formation enthalpies by 0.06 eV per atom and volumes by 1.7% on average. Its competing phases and elements may have used any of our builds. Put on one zero, their energies agreed within 0.13 meV per atom in nine of ten, but about one magnetic run in fifty ended in another state."}}, "run_times": {"relaxation_and_ground_state": ["The learned potential PET-MAD, first guess at the structure, which DFT may not use (20 atoms): 11 s on 4 vCPUs (AMD EPYC).", "r²SCAN+rVV10 single point, 3 runs (20 atoms): from 10 s (12 k-points) to 40 s (72 k-points) on 4 vCPUs (Intel Xeon), summing to 89 s.", "r²SCAN+rVV10 relaxation (20 atoms, 18 k-points, 8 steps): 24 s on 4 vCPUs (Intel Xeon 6975P-C).", "r²SCAN+rVV10 single point with band energies, 2 runs (20 atoms, 3×3×3 k-mesh): 4 s (bands at 5 k-points) and 19 s (bands at 68 k-points) on 16 vCPUs (Intel Xeon).", "r²SCAN+rVV10+SOC single point with band energies (20 atoms, 12 k-points, bands at 12 k-points): 49 s on 16 vCPUs (Intel Xeon).", "Together these used 27 vCPU-minutes."]}}